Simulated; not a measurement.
{"formula": "Na2BaU2O7", "space_group": "I4/mmm", "property": "Bader charges", "method": {"name": "r²SCAN+U (U = 1 eV on uranium), with Bader's analysis of the density", "program": "our DFT code", "known_error": "In our tests on over 100 crystals, our DFT code's and VASP's mean charges of an element differed by 0.01 e in the median, and by about 0.3 e at most, in perchlorates, where our DFT code's match a calculation with all the electrons."}, "notes": ["A Bader charge is not an oxidation state: in a salt it's usually smaller, and in an alloy it also counts how the atoms share the space.", "Our own script averages the atoms' charges, and gives any maximum of the density on a bond between two like atoms of a non-metal or metalloid to those atoms.", "The values leave out spin–orbit coupling.", "The remaining notes are on the crystal's structure and ground state.", "The ground state's moments on uranium are the spins alone, without the orbital moments that spin–orbit coupling brings. The real moments on uranium, and their order, may be quite different, or they may vanish.", "In our tests on UO₂, CeO₂ and CeF₃, the gap in r²SCAN+U was about 1 to 3 eV too narrow (against the measured gaps in Chen and Kaltsoyannis, J. Phys. Chem. C 126, 11426, 2022; Lukens et al., Chemical Science, 2023; and Itoh et al., Journal of Luminescence, 2009).", "With spin–orbit coupling a gap in r²SCAN+U is usually too narrow, so it needn't be nearer the real one than the gap without.", "r²SCAN+U can choose the wrong magnetic order, or give one to a crystal that really has none."], "values": {"mean_charges_e": {"Na": 0.87, "Ba": 1.6, "U": 2.81, "O": -1.28}, "mean_basin_volumes_Å3": {"Na": 8.9, "Ba": 23.2, "U": 15.8, "O": 16.9}}, "structure": {"cell": {"a": 4.37, "c": 20.006}, "sites": [["Na", "4d", 0, 0.5, 0.25], ["Ba", "2a", 0, 0, 0], ["U", "4e", 0, 0, 0.3907], ["O", "2b", 0, 0, 0.5], ["O", "4e", 0, 0, 0.29], ["O", "8g", 0, 0.5, 0.0987]], "relaxed_in": "r²SCAN+U (U = 1 eV on uranium)", "starting_structure": "a calculated one from the Alexandria database"}, "ground_state": {"method": "r²SCAN+U", "program": "our DFT code", "energy_above_hull_meV_per_atom": 4, "magnetic_order": "antiferromagnetic"}, "run_times": {"this_property": ["Our DFT code, r²SCAN+U single point with Bader charges (24 atoms, 100 k-points, spin-polarised): 34 s on 16 vCPUs (AMD EPYC)."]}}